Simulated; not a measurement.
{"formula": "SbP3O9", "space_group": "Cc", "property": "surface energy and band edges", "of": {"face": "(0 0 1)", "terminations": ["2 O, with O at 0.23 Å beneath it as cut", "O, with Sb at 0.57 Å beneath it as cut"]}, "method": {"name": "r²SCAN on a slab", "program": "dft"}, "notes": ["The cut breaks 4.4 Sb–O (2.12 to 2.26 Å) and 2.2 P–O (1.58 Å) bonds per nm², besides 2.2 Sb–O (2.91 Å) contacts, for the two new faces together.", "The slab's two sides differ, so its energy and stress are their means, and any pair of numbers is in the order of the terminations.", "The slab is bare and stoichiometric. A learned potential (PET-OMat) chose its cut.", "The values leave out spin–orbit coupling.", "The remaining notes are on the crystal's structure and ground state.", "The gap in r²SCAN is typically 20 to 30% too narrow, by our tests."], "caution": "Some of these results are doubtful; see the notes after them.", "values": {"mean_surface_energy_J_per_m2": null, "ionisation_energy_eV": null, "electron_affinity_eV": null}, "structure": {"cell": {"a": 13.938, "b": 6.595, "c": 10.267, "beta": 124.76}, "sites": [["Sb", "4a", 0, 0.2667, 0], ["P", "4a", 0.17, 0.1424, 0.8796], ["P", "4a", 0.2449, 0.4263, 0.736], ["P", "4a", 0.3437, 0.0611, 0.6758], ["O", "4a", 0.0614, 0.2432, 0.8481], ["O", "4a", 0.1601, 0.0357, 0.2872], ["O", "4a", 0.1215, 0.5066, 0.1158], ["O", "4a", 0.2504, 0.3171, 0.8776], ["O", "4a", 0.2647, 0.2514, 0.6465], ["O", "4a", 0.248, 0.1035, 0.0682], ["O", "4a", 0.3408, 0.5755, 0.8029], ["O", "4a", 0.402, 0.0038, 0.3461], ["O", "4a", 0.42, 0.1045, 0.6219]], "relaxed_in": "r²SCAN", "starting_structure": "a calculated one from the Alexandria database", "slab": {"atoms": 78, "thickness_A": 25.3, "surface_cell": {"a": 6.59, "b": 7.71, "gamma": 115.3}}}, "ground_state": {"method": "r²SCAN", "program": "dft", "energy_above_hull_meV_per_atom": 0, "magnetic_order": "none"}, "notes_on_the_results": {"notes": ["As cut, the slab has an electric field inside, from a polar cut or from charge that passes between its sides, and it wasn't relaxed. Another termination of this face needn't have one. Such a field tilts a slab's levels, and makes its energy depend on its thickness. So its figures are unreliable, and none is given as a value.", "The remaining notes are on the crystal's structure and ground state.", "The crystal's relaxation moved far from the starting structure."], "on_the_method": {"known_error": "None applies, since it gives no value."}}, "run_times": {"this_property": ["The learned potential PET-OMat, first guess at the structure, which DFT may not use (26 atoms): 11 s on 4 vCPUs (Intel Xeon).", "The learned potential PET-OMat, screening and relaxations of candidate slabs, 5 runs (at most 128 atoms): from 4.0 min (1 face) to 13 min (13 faces) on 16 vCPUs, summing to 33 min.", "r²SCAN single point, 19 runs: from 33 s (78 atoms, 8 k-points, cell with vacuum) to 7.2 min (130 atoms, 30 k-points, cell with vacuum) on 16 vCPUs (AMD EPYC), summing to 46 min.", "r²SCAN single point, 2 runs (26 atoms): 28 s (36 k-points) and 31 s (40 k-points) on 4 vCPUs (AMD EPYC).", "r²SCAN single point, 4 runs: from 26 s (26 atoms, 42 k-points) to 1.9 min (52 atoms, 8 k-points, cell with vacuum) on 4 vCPUs (Intel Xeon), summing to 3.6 min.", "r²SCAN relaxation in a fixed cell (52 atoms, 6 k-points, cell with vacuum, 8 steps): 95 s on 4 vCPUs (Intel Xeon 6975P-C).", "r²SCAN relaxation in a fixed cell, 4 runs (cell with vacuum): from 85 s (78 atoms, 4 k-points, 15 steps) to 4.9 min (130 atoms, 4 k-points, 23 steps) on 16 vCPUs (AMD EPYC), summing to 11 min.", "r²SCAN single point with band energies, 2 runs (cell with vacuum): 76 s (78 atoms, 8 k-points, bands at 17 k-points) and 8.2 min (130 atoms, 30 k-points, bands at 14 k-points) on 16 vCPUs (AMD EPYC).", "r²SCAN single point with band energies, 2 runs (26 atoms, bands at 1 k-point): 16 s (18 k-points) and 16 s (24 k-points) on 4 vCPUs (AMD EPYC).", "HSE06 single point with band energies (26 atoms, 18 k-points, bands at 2 k-points): 30 s on 16 vCPUs (AMD EPYC).", "HSE06 single point (78 atoms, 6 k-points, cell with vacuum): 4.7 min on 16 vCPUs (AMD EPYC).", "Together these used 29 vCPU-hours.", "These runs were for 5 cuts of its faces together."]}}